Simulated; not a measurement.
{"material": "Re(0001) on W-ended WC(0001) (tungsten carbide structure)", "family": "metal films on conducting carbides and nitrides", "design": {"metal": "Re(0001)", "substrate": "WC(0001):W"}, "interface": "Re(0001) on W-ended WC(0001) (tungsten carbide structure)", "metal_structure": "hcp", "model": "A clean film on a clean face, at 0 K. It is strained to a common cell with at least six of its atoms to a layer, and never to a smaller one or a multiple of that, even where the two lattices match, so it usually meets the face at many different sites. The work of adhesion is the work to part them, or twice the metal's surface energy if that is less. The contact angle follows from it by the Young–Dupré equation.", "method": "r²SCAN+rVV10 with PAW at 450 eV, in the DFT code. The learned potential PET-MAD searched for the face's reconstruction and the film's placing, and DFT relaxed the lowest that it found, with the ceramic's lower half held and the film's outer layers rigid. There is no dipole correction. Each material's crystal and surface energy, and an insulator's band edges, were calculated once beforehand, and aren't among this design's timed runs.", "check_against_measurements": {"summary": "The work of adhesion was compared with published wetting, mostly read at second hand (Samsonov 1980, Xiao 1996, Nicholas 1998, Frage 2002, and others). Nearly all is of liquid drops, whose works were divided by 0.78, the median ratio of the liquids' measured tensions to the calculated surface energies. Only six pairs on these crystals were scored, too few for a verdict. Changes between Ag, Cu, Co and Ni on TiN were 0.89 J/m² off, against 1.68 for predicting none. The one change of substrate was 2.7 J/m² off, against a single doubtful angle for Co on ZrN, so the least change is supported only for a change of metal. On TiN and TiC, Ag, Cu, Co and Sn came out 0.5 to 1.2 J/m² too high. Pairs that reacted in the laboratory or were disputed were left out, though some are allowed here, such as Co on TiC. The angle was not scored, and the height is unchecked. Those six are all on the rock salt structure. Two that were found later, Cu on Mo₂C and Ag on Ti₂SnC, were missed by 0.1 and 0.2 J/m². The second was calculated to wet fully, so its value is just twice silver's surface energy. The other structures are unchecked, as are films of Sb, Bi and compounds.", "properties": {"work of adhesion": {"bar": "missed, with an error in a change of 1.30 J/m² where at most 0.45 was allowed, on 4 independent changes where 8 were needed", "least_change_taken_as_resolved": "1.5 J/m²"}}}, "work_of_adhesion_J_per_m2": 5.76, "work_to_part_J_per_m2": 5.76, "work_to_part_before_sides_relax_J_per_m2": 6.24, "work_to_part_by_PET_MAD_J_per_m2": 5.76, "given_back_as_sides_relax_J_per_m2": {"film": 0.33, "ceramic": 0.15}, "contact_angle_degrees": 37, "metal_surface_energy_J_per_m2": 3.21, "ceramic_surface_energy_mean_of_both_faces_J_per_m2": 5.39, "first_layer_above_highest_ceramic_atom_angstrom": 2.31, "first_layer_to_nearest_ceramic_atom": {"Re–W": {"least_angstrom": 2.56, "mean_angstrom": 2.66, "film_atoms": 13, "film_atoms_near_the_least": 13, "near_means_within_angstrom": 0.35}, "Re–C": {"least_angstrom": 3.72, "mean_angstrom": 3.84, "film_atoms": 13, "film_atoms_near_the_least": 12, "near_means_within_angstrom": 0.35}}, "in_the_top_angstrom_of_a_cell_of_the_bare_face": "1 W", "area_angstrom2": 87.8, "film_principal_strains": [0.0146, 0.0146], "angle_as_laid_between_film_shortest_in_plane_bond_and_face_shortest_repeat_degrees": 16.1, "k_mesh": [3, 3, 1], "structure_relaxed_by_PET_MAD": {"cell_angstrom": [[-8.72, 5.035, 0.0], [-8.72, -5.035, 0.0], [0.0, 0.0, 26.796]], "elements": ["W", "W", "W", "W", "W", "W", "W", "W", "W", "W", "W", "W", "C", "C", "C", "C", "C", "C", "C", "C", "C", "C", "C", "C", "W", "W", "W", "W", "W", "W", "W", "W", "W", "W", "W", "W", "C", "C", "C", "C", "C", "C", "C", "C", "C", "C", "C", "C", "W", "W", "W", "W", "W", "W", "W", "W", "W", "W", "W", "W", "C", "C", "C", "C", "C", "C", "C", "C", "C", "C", "C", "C", "Re", "Re", "Re", "Re", "Re", "Re", "Re", "Re", "Re", "Re", "Re", "Re", "Re", "Re", "Re", "Re", "Re", "Re", "Re", "Re", "Re", "Re", "Re", "Re", "Re", "Re", "Re", "Re", "Re", "Re", "Re", "Re", "Re", "Re", "Re", "Re", "Re", "Re", "Re", "Re", "Re", "Re", "Re", "Re", "Re", "Re", "Re", "Re", "Re", "Re", "Re", "Re"], "positions_angstrom": [[-14.438, -0.092, 12.338], [-11.459, -0.07, 12.323], [-10.198, 2.694, 12.323], [-10.111, -2.553, 12.318], [-8.685, 0.127, 12.337], [-7.229, 2.575, 12.312], [-7.325, -2.55, 12.317], [-5.881, 0.003, 12.311], [-13.048, -2.58, 12.312], [-4.5, -2.628, 12.321], [-3.032, -0.038, 12.336], [-8.718, -4.965, 12.318], [-14.504, -1.704, 10.883], [-11.61, -1.701, 10.909], [-10.155, 0.903, 10.925], [-10.214, -4.213, 10.909], [-8.714, -1.636, 10.908], [-7.262, 0.877, 10.883], [-7.234, -4.222, 10.908], [-5.84, -1.684, 10.908], [-4.398, 0.823, 10.883], [-13.034, 0.788, 10.925], [-2.975, -1.695, 10.925], [-8.713, 3.38, 10.909], [-14.523, -0.009, 9.473], [-11.614, 0.001, 9.479], [-10.181, 2.528, 9.478], [-10.173, -2.517, 9.473], [-8.719, 0.014, 9.473], [-7.265, 2.525, 9.465], [-7.268, -2.518, 9.472], [-5.821, -0.002, 9.465], [-4.355, 2.512, 9.465], [-4.366, -2.529, 9.478], [-2.92, -0.006, 9.473], [-0.001, 0.001, 9.472], [-5.813, 3.356, 8.089], [-11.627, -1.678, 8.089], [-10.173, 0.839, 8.089], [-1.453, 0.839, 8.089], [-8.72, -1.678, 8.089], [-7.267, 0.839, 8.089], [-7.267, -4.196, 8.089], [-5.813, -1.678, 8.089], [-4.36, 0.839, 8.089], [-13.08, 0.839, 8.089], [-2.907, -1.678, 8.089], [-8.72, 3.356, 8.089], [-14.537, 0.001, 6.59], [-11.63, 0.001, 6.59], [-10.177, 2.518, 6.59], [-10.177, -2.516, 6.59], [-8.723, 0.001, 6.59], [-7.27, 2.518, 6.59], [-7.27, -2.516, 6.59], [-5.817, 0.001, 6.59], [-4.363, 2.518, 6.59], [-4.363, -2.516, 6.59], [-2.91, 0.001, 6.59], [-0.003, 0.001, 6.59], [-5.82, 3.357, 5.5], [-11.633, -1.677, 5.5], [-10.18, 0.84, 5.5], [-1.46, 0.84, 5.5], [-8.727, -1.677, 5.5], [-7.273, 0.84, 5.5], [-7.273, -4.195, 5.5], [-5.82, -1.677, 5.5], [-4.367, 0.84, 5.5], [-13.087, 0.84, 5.5], [-2.913, -1.677, 5.5], [-8.727, 3.357, 5.5], [-16.824, -1.172, 14.575], [-19.305, -0.226, 14.664], [-21.271, -2.035, 14.723], [-23.572, -4.022, 14.663], [-22.061, 0.601, 14.647], [-23.999, -1.397, 14.578], [-26.155, -3.355, 14.695], [-24.784, 1.186, 14.646], [-26.874, -0.782, 14.666], [-28.932, -2.46, 14.578], [-27.459, 1.825, 14.726], [-29.743, 0.217, 14.726], [-22.913, 3.251, 14.647], [-25.061, -4.553, 16.823], [-19.022, 1.33, 16.824], [-20.994, -0.597, 16.876], [-22.986, -2.567, 16.827], [-21.697, 2.104, 16.843], [-23.661, 0.12, 16.843], [-25.669, -1.808, 16.824], [-24.396, 2.813, 16.842], [-26.351, 0.861, 16.876], [-28.427, -1.003, 16.828], [-18.339, -1.463, 16.826], [-20.344, -3.355, 16.878], [-31.128, -0.262, 16.876], [-16.767, -1.032, 19.071], [-19.45, -0.257, 19.071], [-21.462, -2.194, 19.071], [-23.475, -4.13, 19.071], [-22.133, 0.517, 19.071], [-24.145, -1.419, 19.071], [-26.158, -3.355, 19.071], [-24.816, 1.292, 19.071], [-26.828, -0.644, 19.071], [-28.841, -2.581, 19.071], [-27.499, 2.066, 19.071], [-29.512, 0.13, 19.071], [-22.804, 3.228, 19.071], [-25.04, -4.517, 21.296], [-19.003, 1.292, 21.296], [-21.015, -0.644, 21.296], [-23.028, -2.581, 21.296], [-21.686, 2.066, 21.296], [-23.698, 0.13, 21.296], [-25.711, -1.806, 21.296], [-24.369, 2.841, 21.296], [-26.381, 0.905, 21.296], [-28.394, -1.032, 21.296], [-18.332, -1.419, 21.296], [-20.344, -3.355, 21.296], [-31.077, -0.257, 21.296]]}, "structure_relaxed_by_DFT": {"cell_angstrom": [[-8.72, 5.035, 0.0], [-8.72, -5.035, 0.0], [0.0, 0.0, 26.796]], "elements": ["W", "W", "W", "W", "W", "W", "W", "W", "W", "W", "W", "W", "C", "C", "C", "C", "C", "C", "C", "C", "C", "C", "C", "C", "W", "W", "W", "W", "W", "W", "W", "W", "W", "W", "W", "W", "C", "C", "C", "C", "C", "C", "C", "C", "C", "C", "C", "C", "W", "W", "W", "W", "W", "W", "W", "W", "W", "W", "W", "W", "C", "C", "C", "C", "C", "C", "C", "C", "C", "C", "C", "C", "Re", "Re", "Re", "Re", "Re", "Re", "Re", "Re", "Re", "Re", "Re", "Re", "Re", "Re", "Re", "Re", "Re", "Re", "Re", "Re", "Re", "Re", "Re", "Re", "Re", "Re", "Re", "Re", "Re", "Re", "Re", "Re", "Re", "Re", "Re", "Re", "Re", "Re", "Re", "Re", "Re", "Re", "Re", "Re", "Re", "Re", "Re", "Re", "Re", "Re", "Re", "Re"], "positions_angstrom": [[-14.47, -0.079, 12.32], [-11.486, -0.064, 12.301], [-10.188, 2.672, 12.301], [-10.119, -2.521, 12.286], [-8.684, 0.095, 12.32], [-7.226, 2.558, 12.28], [-7.298, -2.562, 12.287], [-5.869, 0.016, 12.28], [-13.066, -2.573, 12.28], [-4.487, -2.607, 12.301], [-3.008, -0.015, 12.32], [-8.745, -4.985, 12.286], [-14.506, -1.704, 10.884], [-11.613, -1.699, 10.904], [-10.151, 0.903, 10.927], [-10.215, -4.201, 10.917], [-8.705, -1.639, 10.917], [-7.258, 0.876, 10.884], [-7.242, -4.228, 10.917], [-5.84, -1.679, 10.904], [-4.397, 0.828, 10.884], [-13.037, 0.788, 10.927], [-2.974, -1.69, 10.927], [-8.709, 3.38, 10.904], [-14.524, -0.011, 9.47], [-11.616, 0.001, 9.47], [-10.18, 2.527, 9.47], [-10.172, -2.516, 9.464], [-8.716, 0.015, 9.47], [-7.266, 2.524, 9.457], [-7.267, -2.519, 9.464], [-5.82, -0.002, 9.457], [-4.355, 2.513, 9.457], [-4.365, -2.527, 9.471], [-2.922, -0.003, 9.47], [-0.002, 0.001, 9.464], [-5.813, 3.356, 8.089], [-11.627, -1.678, 8.089], [-10.173, 0.839, 8.089], [-1.453, 0.839, 8.089], [-8.72, -1.678, 8.089], [-7.267, 0.839, 8.089], [-7.267, -4.196, 8.089], [-5.813, -1.678, 8.089], [-4.36, 0.839, 8.089], [-13.08, 0.839, 8.089], [-2.907, -1.678, 8.089], [-8.72, 3.356, 8.089], [-14.537, 0.001, 6.59], [-11.63, 0.001, 6.59], [-10.177, 2.518, 6.59], [-10.177, -2.516, 6.59], [-8.723, 0.001, 6.59], [-7.27, 2.518, 6.59], [-7.27, -2.516, 6.59], [-5.817, 0.001, 6.59], [-4.363, 2.518, 6.59], [-4.363, -2.516, 6.59], [-2.91, 0.001, 6.59], [-0.003, 0.001, 6.59], [-5.82, 3.357, 5.5], [-11.633, -1.677, 5.5], [-10.18, 0.84, 5.5], [-1.46, 0.84, 5.5], [-8.727, -1.677, 5.5], [-7.273, 0.84, 5.5], [-7.273, -4.195, 5.5], [-5.82, -1.677, 5.5], [-4.367, 0.84, 5.5], [-13.087, 0.84, 5.5], [-2.913, -1.677, 5.5], [-8.727, 3.357, 5.5], [-16.786, -1.148, 14.528], [-19.276, -0.254, 14.644], [-21.231, -2.031, 14.693], [-23.569, -3.979, 14.644], [-22.058, 0.588, 14.661], [-24.04, -1.376, 14.529], [-26.161, -3.356, 14.654], [-24.797, 1.188, 14.661], [-26.917, -0.8, 14.643], [-28.935, -2.51, 14.529], [-27.477, 1.782, 14.693], [-29.773, 0.251, 14.694], [-22.907, 3.26, 14.66], [-25.062, -4.551, 16.763], [-19.024, 1.325, 16.763], [-21.017, -0.608, 16.818], [-22.992, -2.573, 16.782], [-21.692, 2.107, 16.781], [-23.663, 0.112, 16.78], [-25.675, -1.808, 16.763], [-24.406, 2.816, 16.78], [-26.352, 0.885, 16.818], [-28.423, -1.004, 16.782], [-18.346, -1.457, 16.782], [-20.347, -3.356, 16.848], [-31.112, -0.276, 16.818], [-16.769, -1.032, 19.032], [-19.452, -0.258, 19.032], [-21.465, -2.194, 19.032], [-23.477, -4.131, 19.032], [-22.136, 0.517, 19.032], [-24.148, -1.42, 19.032], [-26.16, -3.356, 19.032], [-24.819, 1.291, 19.032], [-26.831, -0.645, 19.032], [-28.843, -2.582, 19.032], [-27.502, 2.066, 19.032], [-29.514, 0.129, 19.032], [-22.806, 3.228, 19.032], [-25.042, -4.518, 21.257], [-19.005, 1.291, 21.257], [-21.018, -0.645, 21.257], [-23.03, -2.582, 21.257], [-21.688, 2.066, 21.257], [-23.701, 0.129, 21.257], [-25.713, -1.807, 21.257], [-24.372, 2.84, 21.257], [-26.384, 0.904, 21.257], [-28.396, -1.032, 21.257], [-18.334, -1.42, 21.257], [-20.347, -3.356, 21.257], [-31.079, -0.258, 21.257]]}, "run_times": ["search of a film's placings with PET-MAD (124 atoms): 83 s on 16 vCPUs (AMD EPYC).", "r²SCAN+rVV10 relaxation of a slab, 5 runs (52 to 124 atoms): 39 to 560 s each on 16 vCPUs (AMD EPYC, Intel Xeon)."]}